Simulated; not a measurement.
{"formula": "FeCo2Al4", "space_group": "I4/mmm", "property": "magnetocrystalline anisotropy and orbital moments", "method": {"name": "r²SCAN with spin–orbit coupling, in the projected form, by second variation, summed by tetrahedra, without the spins' canting", "program": "dft", "known_error": "On 20 ferromagnetic metals in our tests, given their measured structures and orders, it had the measured easy direction for 16 and the anisotropy constant within a factor of two for 10, but another order can reverse its sign. r²SCAN has no unique form for spins that can tilt. On 60 random magnets with small cells, in the DFT code but with smearing, older PAW data and coarser k-meshes, the spin–orbit part in its multicollinear form, which we trust less, differed from the projected form's by a median of 21%, and had the other sign for 6."}, "notes": ["In the calculated order, spins are opposed in all of the Co–Fe pairs at 2.82 Å and in none of the Co–Co pairs at 2.87 Å. The real crystal's pattern can be another.", "The anisotropy is for 0 K, and includes the dipolar energy. We haven't tested the orbital moments against measurements.", "The remaining notes are on the crystal's structure and ground state.", "r²SCAN puts the magnetic metals Cr, Fe and Co too low in energy beside many of their compounds, so one that has been made can seem unstable, most of all where that element is among its competing phases.", "r²SCAN can give a metal moments that are too large, or that the real one lacks, and can choose the wrong order."], "values": {"anisotropy_constant_MJ_per_m3": 0.36, "anisotropy_energy_meV_per_magnetic_atom": 0.068, "easy_axis": "c", "direction_is_clear_of_the_k_point_error": true, "orbital_moments_μB": {"spins along c": {"Fe": 0.032, "Co": 0.035}, "spins along a": {"Fe": 0.04, "Co": 0.035}}}, "structure": {"cell": {"a": 5.644, "c": 5.737}, "sites": [["Fe", "2a", 0, 0, 0], ["Co", "4c", 0, 0.5, 0], ["Al", "8f", 0.25, 0.25, 0.25]], "relaxed_in": "r²SCAN", "starting_structure": "a calculated one from the Alexandria database"}, "ground_state": {"method": "r²SCAN", "program": "dft", "energy_above_hull_meV_per_atom": 90, "magnetic_order": "ferrimagnetic"}, "notes_on_the_results": {"notes": ["Spin–orbit coupling is added to the collinear state by second variation. In r²SCAN the spin moments within atomic spheres are Fe −1.53, Co 0.90 μB. The magnetic atoms are taken to be those of Fe and Co.", "The easy axis is c. Spins at right angles to it, along a, cost 0.068 meV per magnetic atom more, so K = 0.360 MJ/m³, to within about 0.010 from the k-points and how they are summed.", "In meV per magnetic atom, the energy along a less that along c is made of +0.065 from spin–orbit coupling in second variation with smearing, −0.001 from removing the smearing and +0.004 from the dipolar fields between the atoms (without a sample's shape). Half the change in each element's spin–orbit energy is Fe −0.009, Co +0.073, Al +0.001. That splits what two elements cause together equally between them, and would add up to the first part if second order were exact.", "Orbital moments are means over a site's atoms, projected on orthogonalised (Löwdin) atomic orbitals, in second variation, and positive where parallel to the atom's spin.", "The dipolar part is summed over the spin density of the run without spin–orbit coupling. It leaves out each atom's field on itself, taking an atom to be all the points that lie nearest to it. With touching spheres as the atoms, it would be +0.003 meV per magnetic atom, in place of +0.004.", "In its projected form, r²SCAN sees the spin density only along the direction that is being tested, so a tilt of the spins away from that direction has no exchange field. Symmetry lets the spins cant when they lie along some of these directions. The projected form leaves out the energy of that canting, which can exceed the whole anisotropy, and reverse its sign.", "The finest k-mesh has 4,096 points. The directions' energies are summed on it by tetrahedra, which have no smearing but converge more slowly with the k-mesh. The density, the spin and orbital moments and the elements' shares have a Gaussian smearing of 0.1 eV. The PAW data and the cutoff, of 561 eV, are the defaults of the DFT code."]}, "run_times": {"this_property": ["r²SCAN single point (7 atoms, 8×8×8 k-mesh, spin-polarised): 26 s on 4 vCPUs (Intel Xeon).", "NumPy and SciPy, dipolar sum over the spin density: 5 s on 4 vCPUs (Intel Xeon).", "r²SCAN single point with force-theorem magnetic anisotropy, continued from the converged state (7 atoms, 8×8×8 k-mesh, 16×16×16 k-mesh for the non-self-consistent bands, spin-polarised): 2.9 min on 4 vCPUs (Intel Xeon).", "Together these used 14 vCPU-minutes."]}}